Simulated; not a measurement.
{"reaction": "ZnMe2 + NH3 → ZnMe(NH2) + CH4", "what": "Exchange of Me in dimethylzinc with NH3, in the gas", "ligands": {"Me": "methyl", "NH2": "amido"}, "about": "Each species is calculated as one uncharged molecule in vacuum, in its lowest form found, whatever its form in a real solid, liquid or vapour. Molecules are chosen to fill series, and some have never been made.", "series": ["Exchange of Me in MMe2 with NH3, in the gas", "Exchange of X in ZnX2 with NH3, in the gas", "Exchange of Me in ZnMe2 with a co-reactant, in the gas"], "method": {"program": "The DFT code, in Gaussian basis sets, with all electrons and scalar relativity (X2C).", "structures": "Shapes, conformers and spins were searched with the learned potential OrbMol-v2. The lowest few of each spin were then relaxed in PBE0-D3(BJ), which also gave the harmonic vibrations. That used x2c-TZVPPall on C and H, and the energies' basis on other atoms.", "energies": "Single points on those structures, each with a search for lower electronic states, in x2c-TZVPPall (quadruple zeta from K on) with added diffuse functions, and with no counterpoise correction. Open shells are unrestricted, and so is a singlet where that lowers it. Each species has the spin that is lowest in ωB97M-V, which is the main method. ωB97M(2) is a double hybrid.", "CCSD(T)": "On restricted Hartree–Fock orbitals, in x2c-TZVPPall, plus MP2's change on going to x2c-QZVPPall with added diffuse functions. Hf to Hg instead have cc-pwCVTZ-PP and cc-pwCVQZ-PP, with core potentials. The valence is correlated, with any shells just under it, and the rest is frozen. It isn't extrapolated to a complete basis.", "thermal_terms": "An ideal gas at 1 bar, of rigid rotors with PBE0-D3(BJ)'s unscaled harmonic vibrations. The entropy of modes under about 100 cm⁻¹ is damped by Grimme's formula. Only one conformer counts, so entropies and free energies of floppy molecules are rough. All the methods share these terms, and the spin–orbit shift.", "charges_and_bond_orders": "Intrinsic charges and spin populations come from the DFT code's own form of intrinsic atomic orbitals, and bond orders are Wiberg–Mayer indices in similar orbitals.", "spin_orbit_coupling": "Only degenerate radicals' first-order lowering is counted, from their PBE0 orbitals, or for a free atom from the DFT code's built-in PBE atom."}, "check_against_measurements": "This reaction counts as unchecked, as the check had too few cases like it. On 30 measured exchange enthalpies (nearly all the mean, per ligand, of replacing all of a centre's halides, methyls or hydrides with HF or water), ωB97M-V is off by a mean of 5 kJ/mol (11%), and passes the marks that were set beforehand.", "check_of_the_search": "Of 139 random reactions that were searched again, with 2.5 times the effort and other random starts, 0 of 263 species and 2 of 32 saddles came out over 4 kJ/mol lower. The largest fall in a barrier was 41 kJ/mol (13%). The reaction enthalpies moved by a mean of 0.1 kJ/mol (0.04%). That leaves out 1 whose repeat hadn't ended.", "products_less_reactants": {"enthalpy_at_298_K_kJ_per_mol": {"ωB97M-V": -35.7, "PBE0-D3(BJ)": -34.1, "r²SCAN-D4": -39.0, "ωB97M(2)": -37.8, "CCSD(T)": -37.1}, "agreement": "The 5 values agree on its sign. They span 5 kJ/mol, or 14% of ωB97M-V's.", "its_parts_kJ_per_mol": {"ωB97M-V electronic energy": -35.2, "spin–orbit shift": 0.0, "PBE0-D3(BJ) zero-point energy": -0.5, "heating to 298 K": 0.0}, "PBE0-D3(BJ)_entropy_at_298_K_J_per_mol_K": 2, "ωB97M-V_Gibbs_energy_at_1_bar_kJ_per_mol": {"298 K": -36, "500 K": -37, "700 K": -37}, "D3(BJ)_dispersion's_part_of_PBE0's_value_kJ_per_mol": 0.5}, "barrier": {"path": "One step, in the reactant's spin, in which one molecule of the co-reactant binds to the centre, and passes a hydrogen to the leaving ligand's donor atom. No other mechanism was searched, and one may be faster. Any complex of the two reactants isn't calculated here. Where a Lewis acid meets a base such as NH3 or H2O, the barrier from their complex can be higher by 100 kJ/mol or more.", "search": "It's the lowest found in 16 tries with the learned potential OrbMol-v2, refined in PBE0-D3(BJ). Only the potential's own saddle, which lies close by, was followed downhill to both sides.", "check_against_measurements": "This kind of step is unchecked, as the check had no such case. A check on 9 measured activation energies (of β-hydride elimination from alkyls of B, Al and Ga, and of the decay of SiH4, Si2H6 and GeH4) missed its marks, as only 5 gave a saddle in PBE0. With ωB97M-V added for such saddles, 9 of the same cases give one, and ωB97M-V is off by a mean of 10 kJ/mol (6.3%), and most on Si2H6, whose saddle lies under its products. Its changes between like molecules are 83% off, and too few are clear for a verdict.", "from_the_separate_reactants_to_the_saddle_without_tunnelling": {"enthalpy_at_298_K_kJ_per_mol": {"ωB97M-V": 114.7, "PBE0-D3(BJ)": 102.1, "r²SCAN-D4": 97.7, "ωB97M(2)": 117.1, "CCSD(T)": 110.9}, "agreement": "The 5 values agree on its sign. They span 19 kJ/mol, or 17% of ωB97M-V's.", "its_parts_kJ_per_mol": {"ωB97M-V electronic energy": 125.9, "spin–orbit shift": 0.0, "PBE0-D3(BJ) zero-point energy": -7.8, "heating to 298 K": -3.3}, "PBE0-D3(BJ)_entropy_at_298_K_J_per_mol_K": -123, "ωB97M-V_Gibbs_energy_at_1_bar_kJ_per_mol": {"298 K": 152, "500 K": 177, "700 K": 202}, "D3(BJ)_dispersion's_part_of_PBE0's_value_kJ_per_mol": -7.1}, "saddle_in_PBE0-D3(BJ)": {"imaginary_wavenumber_cm⁻¹": 1523, "breaking": [{"bond": "N–H", "length_Å": 1.31, "order": 0.44}, {"bond": "Zn–C", "length_Å": 2.262, "order": 0.12}], "forming": [{"bond": "C–H", "length_Å": 1.443, "order": 0.46}, {"bond": "Zn–N", "length_Å": 1.993, "order": 0.28}], "moving_hydrogen's_intrinsic_charge_e": 0.23, "centre's_intrinsic_charge_e": 1.3, "atoms_Å": "Zn 0.000 0.000 0.000; C 0.095 -0.252 -1.914; H 0.704 0.521 -2.386; H 0.521 -1.226 -2.160; H -0.904 -0.202 -2.353; C -0.033 -1.593 1.605; H -0.876 -2.144 1.173; H 0.891 -2.086 1.285; H -0.098 -1.747 2.688; N -0.115 1.120 1.645; H -0.088 -0.173 1.854; H 0.676 1.678 1.942; H -0.961 1.631 1.861"}}, "rates": {"method": "Transition-state theory for this one path, with no tunnelling or recrossing, for a free precursor molecule in 100 Pa of the co-reactant. It's capped where the step or its reverse would outrun the collisions of hard spheres 5 Å across. Where the two bind by over about 90 kJ/mol, most of the precursor can be held as their complex, and reacts more slowly than this. It's the forward rate alone, in the high-pressure limit, so a small molecule at a reactor's pressure can be far slower, and a surface far faster. The rates aren't checked against measurements, and an error of 10 kJ/mol changes one 8-fold at 300 °C. The methods share their entropies, whose error can be tenfold too, and isn't in the spread.", "200 °C": {"log10_of_the_rate_per_s": {"ωB97M-V": -9.2, "PBE0-D3(BJ)": -7.8, "r²SCAN-D4": -7.3, "ωB97M(2)": -9.4, "CCSD(T)": -8.8}, "spread_across_methods_in_powers_of_ten": 2.1, "in_ωB97M-V": {"set_by": "the saddle", "ΔH_kJ_per_mol": 116, "log10_of_the_prefactor_of_exp(−ΔH/RT)_per_s": 3.6}}, "300 °C": {"log10_of_the_rate_per_s": {"ωB97M-V": -6.9, "PBE0-D3(BJ)": -5.7, "r²SCAN-D4": -5.3, "ωB97M(2)": -7.1, "CCSD(T)": -6.5}, "spread_across_methods_in_powers_of_ten": 1.8, "in_ωB97M-V": {"set_by": "the saddle", "ΔH_kJ_per_mol": 117, "log10_of_the_prefactor_of_exp(−ΔH/RT)_per_s": 3.8}}, "400 °C": {"log10_of_the_rate_per_s": {"ωB97M-V": -5.3, "PBE0-D3(BJ)": -4.3, "r²SCAN-D4": -3.9, "ωB97M(2)": -5.5, "CCSD(T)": -5.0}, "spread_across_methods_in_powers_of_ten": 1.5, "in_ωB97M-V": {"set_by": "the saddle", "ΔH_kJ_per_mol": 118, "log10_of_the_prefactor_of_exp(−ΔH/RT)_per_s": 3.9}}}, "species": [{"species": "ZnMe2", "name": "dimethylzinc", "formula": "C2H6Zn", "spin": "singlet", "starts_relaxed": {"by the learned potential": 16, "by DFT, until clearly higher": 1}, "in_PBE0-D3(BJ)": {"bonds_to_the_centre": [{"ligand": "Me", "count": 2, "distances_Å": {"Zn–C": 1.926}, "bond_order": 0.55, "relaxed_force_constant_N_per_m": 230, "ligand's_intrinsic_charge_e": -0.59}], "angles_degrees": {"C–Zn–C": [180]}, "centre's_charge_e": {"intrinsic": 1.17, "Bader": 0.82}, "dipole_moment_D": 0.0, "highest_filled_level_eV": -7.19, "orbital_gap_eV": 6.86, "zero_point_energy_kJ_per_mol": 184.7, "entropy_at_298_K_J_per_mol_K": 304, "strongest_harmonic_infrared_bands_[cm⁻¹,km/mol]": [[620, 48], [718, 102], [1207, 9], [3038, 32], [3121, 50]], "atoms_Å": "Zn 0.000 0.000 0.000; C 0.203 0.789 -1.746; H 0.843 1.673 -1.708; H 0.653 0.083 -2.448; H -0.763 1.095 -2.156; C -0.202 -0.788 1.746; H -1.200 -0.601 2.151; H -0.056 -1.871 1.712; H 0.525 -0.378 2.451"}}, {"species": "NH3", "name": "ammonia", "formula": "H3N", "smiles": "N", "spin": "singlet"}, {"species": "ZnMe(NH2)", "name": "amido(methyl)zinc", "formula": "CH5NZn", "spin": "singlet", "starts_relaxed": {"by the learned potential": 24, "by DFT, until clearly higher": 3}, "in_PBE0-D3(BJ)": {"bonds_to_the_centre": [{"ligand": "Me", "count": 1, "distances_Å": {"Zn–C": 1.911}, "bond_order": 0.63, "relaxed_force_constant_N_per_m": 242, "ligand's_intrinsic_charge_e": -0.55}, {"ligand": "NH2", "count": 1, "distances_Å": {"Zn–N": 1.81}, "bond_order": 0.51, "relaxed_force_constant_N_per_m": 293, "ligand's_intrinsic_charge_e": -0.7}], "angles_degrees": {"C–Zn–N": [176]}, "centre's_charge_e": {"intrinsic": 1.25, "Bader": 0.93}, "dipole_moment_D": 0.81, "highest_filled_level_eV": -6.68, "orbital_gap_eV": 6.19, "zero_point_energy_kJ_per_mol": 157.3, "entropy_at_298_K_J_per_mol_K": 312, "strongest_harmonic_infrared_bands_[cm⁻¹,km/mol]": [[358, 133], [697, 71], [710, 29], [748, 48], [3132, 19]], "atoms_Å": "Zn 0.000 0.000 0.000; C -1.491 -1.169 0.247; H -1.197 -2.053 0.816; H -1.893 -1.505 -0.711; H -2.294 -0.671 0.795; N 1.392 1.151 -0.122; H 2.333 0.786 -0.125; H 1.346 1.907 -0.789"}}, {"species": "CH4", "name": "methane", "formula": "CH4", "smiles": "C", "spin": "singlet"}], "run_times": ["search over shapes, conformers and spins, with the learned potential OrbMol-v2, 4 runs (4 to 9 atoms): 11 to 32 s each on 4 vCPUs (AMD EPYC).", "PBE0-D3(BJ) relaxations and vibrations, in the DFT code, 4 runs (4 to 9 atoms): 7 to 79 s each on 4 vCPUs (AMD EPYC).", "single points in four functionals, with PBE0's charges and bond orders, in the DFT code, 5 runs (4 to 13 atoms): 14 to 51 s each on 4 vCPUs (AMD EPYC).", "CCSD(T) in a triple-zeta basis, and MP2 in a quadruple-zeta one, in the DFT code, 2 runs (8 to 9 atoms): 17 to 18 s each on 8 vCPUs (AMD EPYC).", "CCSD(T) in a triple-zeta basis, and MP2 in a quadruple-zeta one, in the DFT code, 2 runs (4 to 5 atoms): 3 to 5 s each on 4 vCPUs (AMD EPYC).", "search for the saddle point, with the learned potential OrbMol-v2 (13 atoms): 173 s on 4 vCPUs (AMD EPYC).", "PBE0-D3(BJ) saddle search and vibrations, in the DFT code (13 atoms): 43 s on 4 vCPUs (AMD EPYC).", "CCSD(T) in a triple-zeta basis, and MP2 in a quadruple-zeta one, in the DFT code (13 atoms): 34 s on 16 vCPUs (AMD EPYC)."]}